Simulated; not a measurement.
{"formula": "Tb4OsBr4", "space_group": "C2/c", "property": "refractive index and optical absorption", "method": {"name": "r²SCAN+rVV10 by independent particles, moved to HSE06's gap, without excitons, local fields, phonons or spin–orbit coupling", "program": "our DFT code", "known_error": "We have no test with 4f electrons held in the core, and in our tests on 54 other crystals with direct gaps over 1.2 eV, it missed the refractive index measured below the gap by 3% on average."}, "notes": ["If p, d or f levels of Os form a band edge, spin–orbit coupling mixes them, which can brighten a weak or forbidden transition, though not one that parity forbids, and can shrink the spread between polarisations. The 4f electrons of Tb are held in the core, so every transition from or to them is missing, and the real crystal can absorb light below these onsets.", "The onsets share the error of HSE06's gap. In our tests on 13 compounds of Ru, Rh or Os without moments, to which it gave under 2.3 eV, HSE06's gap was always wider than the measured one, by 0.35 eV on average.", "Coordinates of k are in the reciprocal axes of the conventional cell.", "The remaining notes are on the crystal's structure and ground state.", "Tb is calculated as trivalent, with its 4f electrons held in the core, so their moment and levels are left out. Its PAW file is pslibrary's, regenerated with an added f projector that was set by agreement with VASP.", "With spin–orbit coupling a gap in r²SCAN+rVV10 is usually too narrow, so it needn't be nearer the real one than the gap without.", "The ground state's values with spin–orbit coupling are our DFT code's without it, plus the changes that VASP finds in r²SCAN, since our DFT code can't add it with our PAW files that hold 4f electrons in the core."], "caution": "Some of these results are doubtful; see the notes after them.", "values": {"refractive_index_at_long_wavelengths": 2.91, "electronic_permittivity": 8.45, "refractive_index_at_589_nm": 3.58, "refractive_index_at_589_nm_by_polarisation": {"along b": 3.17, "nearly perpendicular to the bc plane": 3.34, "at 5° from c": 4.18}, "birefringence_at_long_wavelengths": 0.158, "birefringence_at_589_nm": 1.01, "abbe_number": null, "onset_of_direct_absorption_at_1_per_μm_eV": 1.46, "onset_above_band_gap_eV": 0.23, "onset_of_direct_absorption_at_10_per_μm_eV": 1.88, "direct_absorption_at_589_nm_per_μm": 15, "efficiency_of_an_ideal_solar_cell_0.5_μm_thick_by_direct_absorption_percent": 27.2}, "structure": {"cell": {"a": 12.574, "b": 12.449, "c": 6.536, "beta": 90.89}, "sites": [["Tb", "8f", 0.0766, 0.1757, 0.4906], ["Tb", "8f", 0.1744, 0.0767, 0.009], ["Os", "4e", 0, 0.9952, 0.25], ["Br", "8f", 0.1168, 0.3038, 0.0867], ["Br", "8f", 0.1952, 0.3884, 0.5888]], "relaxed_in": "r²SCAN+rVV10", "starting_structure": "a guess, made by putting other elements into another crystal's structure, and relaxing or resizing it with learned potentials"}, "ground_state": {"method": "r²SCAN+rVV10", "program": "our DFT code", "energy_above_hull_meV_per_atom": 0, "magnetic_order_without_4f_moments": "none"}, "notes_on_the_results": {"notes": ["Every transition is moved up by 0.39 eV, which makes the least direct gap 1.25 eV, as in HSE06. The band gap in HSE06 is 1.22 eV, and without phonons nothing is absorbed between the two.", "The transition across r²SCAN+rVV10's least direct gap, at the zone-boundary point k = (0.5, 0.5, 0), is forbidden or nearly so: its Kane energy 2|p|²/m is under 0.01 eV. The first transition at that point whose mean Kane energy is 1 eV or more lies 1.09 eV higher.", "Some polarisation reaches 1 per μm at 1.38 eV, and at 1.51 eV all of them do, a spread of 0.12 eV. The first polarisation lies nearly perpendicular to the ab plane and the last at 23° from a, 71° apart.", "Up to 8 eV, the mean ε₂, smoothed by 0.1 eV, has peaks of 8.8 at 2.4 eV and 8.8 at 4.0 eV.", "Light of 589 nm lies above the direct gap, so the index there is the real part of a complex one, which we haven't tested and which can change fast with the wavelength. The mean index doesn't rise from 656 nm to 486, where it is 3.53 and 3.03, so it has no Abbe number.", "Sunlight (AM1.5G) offers 38.8 mA/cm² above the band gap of 1.22 eV, of which a film 500 nm thick on a mirror, with no reflection at its front, absorbs 31.9. With only the radiative loss of a perfect absorber with that gap, a film's efficiency would be 27.2%.", "Spin–orbit coupling, which is left out, narrows the least direct gap by an estimated 0.13 eV, and may move the onsets by as much.", "The remaining notes are on the crystal's structure and ground state.", "The ground state's band edges weren't searched for again with spin–orbit coupling, so its gap with that may be too wide.", "At its size, the gap in r²SCAN+rVV10 is typically 20 to 40% too narrow, by our tests, and can be under half the real one."]}, "run_times": {"this_property": ["Our DFT code, HSE06 single point with band energies (18 atoms, 36 k-points, bands at 6 k-points): 6.3 min on 32 vCPUs (Intel Xeon).", "Our DFT code, HSE06 single point (18 atoms, 36 k-points): 2.7 min on 32 vCPUs (Intel Xeon).", "Our DFT code, r²SCAN+rVV10 single point with independent-particle optics (18 atoms, 64 k-points, 229 bands, k·p interpolation between the k-points): 97 s on 16 vCPUs (Intel Xeon).", "Our DFT code, r²SCAN+rVV10 single point with independent-particle optics (18 atoms, 64 k-points, 1 k-point for the optics, 79 empty bands): 38 s on 16 vCPUs (Intel Xeon).", "Together these used 5.4 vCPU-hours."]}}